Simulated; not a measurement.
{"formula": "Ta2CN", "space_group": "P4/mmm", "property": "vacancy", "of": {"defect": "Ta vacancy", "charge": 0}, "method": {"name": "r²SCAN supercell, relaxed in a fixed cell", "program": "dft", "known_error": "In 25 pure metals the vacancy's energy was 0.3 eV from the measured one on average and up to 1.1 eV off; no alloy or metallic compound was checked, and of magnetic compounds only two oxides, whose O vacancies were 0.3 and 0.9 eV too high."}, "notes": ["An element's sites are numbered in the order in which the structure lists them.", "The values leave out spin–orbit coupling."], "structure": {"cell": {"a": 3.129, "c": 4.434}, "sites": [["Ta", "1a", 0, 0, 0], ["Ta", "1d", 0.5, 0.5, 0.5], ["C", "1b", 0, 0, 0.5], ["N", "1c", 0.5, 0.5, 0]], "relaxed_in": "r²SCAN", "starting_structure": "an ordered model of a disordered alloy, made by putting other elements into a structure from the Materials Project or the Crystallography Open Database and relaxing it with the learned potential PET-OMat"}, "values": {"formation_energy_with_its_atom_put_in_its_element_eV": null, "element_as": null, "change_of_net_moment_muB": null}, "ground_state": {"method": "r²SCAN", "program": "dft", "energy_above_hull_meV_per_atom": 178, "magnetic_order": "none"}, "notes_on_the_results": {"notes": ["Its energy isn't settled. The crystal itself has a lower form, into which the defect lets it relax. With the atom put back, the supercell of 68 atoms relaxes to 8 meV per atom under the crystal, or 0.53 eV in all. There Ta has moved furthest, by 0.17 Å, and to within 0.1 Å the space group is P-1. In a metal, so small a gain may come from the sampling of k-points. In a supercell of 68 atoms that repeats every 9.4 Å, the calculation gave 0.00 eV for the vacancy on Ta1, against bcc Ta (space group Im-3m). The vacancy is set against the supercell relaxed without it, which lies 0.53 eV under the undistorted crystal. A lone vacancy's energy in this crystal may be very different, so nothing here counts as a value. A learned potential (PET-OMat) finds the crystal itself ready to distort, as DFT does, so DFT started from the undistorted crystal. Other minima weren't looked for, and one may be lower.", "The remaining notes are on the crystal's structure and ground state.", "Another structure of this formula, one from the Materials Project in space group I4_1/amd, lies 20 meV per atom below the crystal."]}, "run_times": {"this_property": ["The learned potential PET-OMat, relaxations of a supercell with a vacancy (67 atoms, 2 defect positions): 37 s on 16 vCPUs (AMD EPYC).", "r²SCAN relaxation in a fixed cell, 3 runs (3×3×3 k-mesh): from 47 s (68 atoms, 6 steps) to 65 s (67 atoms, 10 steps) on 16 vCPUs (AMD EPYC), summing to 2.8 min.", "r²SCAN single point, 7 runs: from 18 s (4 atoms, 3,570 k-points) to 2.6 min (68 atoms, 210 k-points) on 16 vCPUs (AMD EPYC), summing to 8.9 min.", "r²SCAN single point (4 atoms, 459 k-points): 10 s on 4 vCPUs (AMD EPYC).", "Together these used 3.3 vCPU-hours.", "Its runs, timed or not, include those on the perfect crystal, but not any shared ones behind its element's energy."]}}